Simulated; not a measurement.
{"formula": "La2Rh4BiAs3", "space_group": "P-4m2", "property": "plasma frequency and Fermi velocity", "method": {"name": "r²SCAN", "program": "The DFT code and BoltzTraP2 26.3.1", "known_error": "In our tests on 28 metals, its plasma frequencies missed the measured ones by 13% in the median and were mostly too high, most of all in the magnets Fe and FeSn, at 1.7 and 2.6 times the measured."}, "notes": ["BoltzTraP2 interpolated the bands from 693 irreducible k-points. The sums over the Fermi surface are at 300 K, without spin–orbit coupling. The plasma frequency is Drude's, unscreened. All electrons are taken to have one mean free path λ, which isn't calculated. Correlations that make electrons heavier are left out."], "caution": "The crystal's structure or ground state is in some doubt; see the notes after the results.", "values": {"plasma_frequency_eV": 2.99, "rms_fermi_velocity_1e5_m_per_s": 3.31, "resistivity_times_mean_free_path_1e-16_ohm_m2": 19.4, "lowest_plasma_frequency_eV": 2.47, "highest_plasma_frequency_eV": 3.22, "resistivity_times_mean_free_path_along_best_axis_1e-16_ohm_m2": 16.5, "resistivity_times_mean_free_path_along_worst_axis_1e-16_ohm_m2": 29.6}, "structure": {"cell": {"a": 4.255, "c": 10.897}, "sites": [["La", "2g", 0, 0.5, 0.2364], ["Rh", "1a", 0, 0, 0], ["Rh", "1b", 0.5, 0.5, 0], ["Rh", "2g", 0, 0.5, 0.6526], ["Bi", "1c", 0.5, 0.5, 0.5], ["As", "1d", 0, 0, 0.5], ["As", "2g", 0, 0.5, 0.8729]], "relaxed_in": "r²SCAN", "starting_structure": "a calculated one from the Alexandria database"}, "ground_state": {"method": "r²SCAN", "program": "dft", "energy_above_hull_meV_per_atom": 100, "magnetic_order": "none", "kind_of_order_is_decided_in_this_method": false}, "notes_on_the_results": {"notes": ["The plasma frequency is 3.22 eV in the ab plane and 2.47 along c, with a root mean square of 2.99. On their own k-mesh, these sums have 0.62 states per eV and atom at the Fermi level.", "The resistivity times λ is 16.5 × 10⁻¹⁶ Ω m² in the ab plane and 29.6 along c, with a harmonic mean of 19.4.", "The remaining notes are on the crystal's structure and ground state.", "The magnetic order is undecided, since the lowest states are too close to rank with confidence."]}, "run_times": {"this_property": ["r²SCAN single point with band energies (10 atoms, 256 k-points, bands at 50 k-points): 39 s on 4 vCPUs (AMD EPYC).", "r²SCAN single point with band energies, 6 runs (10 atoms, 256 k-points): from 15 s (bands at 112 k-points) to 45 s (bands at 320 k-points) on 16 vCPUs, summing to 3.4 min.", "BoltzTraP2, band interpolation and Boltzmann transport, 4 runs (10 atoms): from 3 s (6 bands, 50 irreducible k-points) to 6 s (7 bands, 693 irreducible k-points) on 4 vCPUs (AMD EPYC), summing to 15 s.", "Together these used 59 vCPU-minutes."]}}